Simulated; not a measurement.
{"formula": "CdZn4Se5", "space_group": "R3m", "property": "elastic stiffness", "method": {"name": "r²SCAN, from the stresses under strains of about 1% with the atoms relaxed, at 0 K", "program": "dft", "known_error": "In our tests of r²SCAN on semiconductors and insulators without moments, the bulk modulus was typically 6% from the measured one (167 crystals), and the shear modulus 4%, mostly too high (57)."}, "notes": ["The constants are the independent ones, in Voigt's notation, with x along a and y in the plane of a and b.", "The first three moduli are a polycrystal's, as Hill's means of Reuss's and Voigt's bounds, and they give the sound speeds and the Debye temperature. The hydrostatic bulk modulus is a single crystal's, in the limit of zero pressure. The minimum conductivity is Cahill's estimate of what vibrations alone would carry in the same solid fully disordered, at high temperature, and isn't the crystal's.", "An elastically stable crystal can still have unstable vibrations.", "The remaining notes are on the crystal's structure and ground state.", "The gap in r²SCAN is typically 20 to 30% too narrow, by our tests."], "caution": "The crystal's structure or ground state is in some doubt; see the notes after the results.", "structure": {"cell": {"a": 4.061, "c": 50.14}, "sites": [["Cd", "3a", 0, 0, 0], ["Zn", "3a", 0, 0, 0.1979], ["Zn", "3a", 0, 0, 0.4018], ["Zn", "3a", 0, 0, 0.5958], ["Zn", "3a", 0, 0, 0.7998], ["Se", "3a", 0, 0, 0.0526], ["Se", "3a", 0, 0, 0.2468], ["Se", "3a", 0, 0, 0.4507], ["Se", "3a", 0, 0, 0.6445], ["Se", "3a", 0, 0, 0.8487]], "relaxed_in": "r²SCAN", "starting_structure": "a calculated one from the Alexandria database"}, "values": {"bulk_modulus_GPa": 61.4, "shear_modulus_GPa": 25.5, "young_modulus_GPa": 67.3, "poisson_ratio": 0.32, "elastically_stable": true, "elastic_constants_GPa": {"C11": 100, "C12": 42.7, "C13": 38.0, "C33": 115, "C44": 21.6, "C14": -9.0}, "density_g_per_cm3": 5.35, "hydrostatic_bulk_modulus_GPa": 61.3, "bulk_modulus_bounds_GPa": [61.3, 61.5], "shear_modulus_bounds_GPa": [23.5, 27.6], "universal_anisotropy_index": 0.87, "bulk_over_shear_modulus": 2.41, "young_moduli_along_x_y_z_GPa": [70.5, 70.5, 94.7], "linear_compressibilities_along_x_y_z_per_TPa": [5.67, 5.67, 4.95], "longitudinal_sound_speed_km_per_s": 4.23, "transverse_sound_speed_km_per_s": 2.19, "mean_sound_speed_km_per_s": 2.45, "debye_temperature_K": 253, "minimum_lattice_thermal_conductivity_W_per_m_K": 0.58}, "ground_state": {"method": "r²SCAN", "program": "dft", "energy_above_hull_meV_per_atom": 17, "magnetic_order": "none"}, "notes_on_the_results": {"notes": ["The remaining notes are on the crystal's structure and ground state.", "Another structure of this formula, one from the Materials Project in space group I-4m2, lies 8 meV per atom below the crystal."]}, "run_times": {"this_property": ["r²SCAN relaxation in a fixed cell for the elastic constants, 4 runs (10 atoms, 100 k-points, 4 steps): 20 to 28 s each on 16 vCPUs (AMD EPYC), summing to 94 s.", "r²SCAN relaxation in a fixed cell for the elastic constants (10 atoms, 100 k-points, 1 step): 23 s on 4 vCPUs (AMD EPYC).", "Together these used 27 vCPU-minutes."]}}